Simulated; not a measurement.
{"material": "Nb on ZnSe(110)", "family": "semiconductors under one contact", "design": {"semiconductor": "ZnSe", "face": "(110)", "contact": "Nb"}, "name": "Nb on ZnSe(110)", "semiconductor": "ZnSe", "semiconductor_face": "(110)", "contact": "Nb", "contact_structure": "bcc", "contact_space_group": "Im-3m", "spin": "none, so any magnetic order is left out", "terminating_element": null, "segregated_element": null, "method": "Periodic cells of alternating semiconductor and contact, each with two interfaces and its own orientation of the contact, which takes the strain. The learned potential PET-MAD chose each cell's endings and arrangement. Our DFT code then relaxed all but the semiconductor's middle in r²SCAN (PAW, 480 eV). A barrier joins r²SCAN's Fermi level to the bulk's HSE06 band edges through the electrostatic potential in that middle, with spin–orbit coupling in the valence edge. It and the interface energy are means of the cell's two interfaces. The interface energy is against the bulk semiconductor and the strained contact, whose strain energy is the learned potential's, at the chemical potentials given, which are in the middle of any range that is left free, and against the pure element for any added atoms. That with no reservoir has each cell at the potentials that favour it least, of those that the two crystals allow. A relaxation has settled once its forces are under 0.12 eV/Å and the next step promises under 0.03 eV, or once they are under 0.35 eV/Å and two steps have gained under 0.03 eV.", "check_against_measurements": {"summary": "The calculated electron barriers were compared with 84 published values, for cleanly laid metals and a few silicides on 16 semiconductors, and their difference between two semiconductors under one contact was 0.42 eV off (root mean square), or 0.38 eV without two partly finished cases. Diamond, SiC, GaN and ZnO were then set aside, as their barriers had been 0.6 to 1.2 eV off in separate checks of changing the contact, and on the other eleven it was 0.30 eV off, against 0.58 eV for predicting none, with barriers that were 0.16 eV too low on average, and nearly 0.4 eV on ZnS, ZnTe and CdTe. The difference between two contacts on one III–V crystal was worse than predicting none, and so was that between two nitrides or other such compounds on Si or Ge. On Ge, counting a later comparison, six of the seven contacts that were calculated under 0.35 eV measure 0.49 to 0.60. The ordered alloys, InAs, GaSb, AlSb, AlP, BP, BAs, BeTe, CdSe, the polar faces of CdS, compound contacts on any of these but Si and Ge, hole barriers, interface energies and the effect of changing the face are unchecked.", "properties": {"electron barrier": {"bar": "missed, with an error in a change of 0.42 eV, against a bar of 0.40 and 1.50 for predicting no change, once two partly finished cases are counted", "least_change_taken_as_resolved": "0.45 eV"}}, "failed": {"a barrier's change between two contacts on one III–V crystal": "an error in a change of 0.22 eV, against a bar of 0.40 and 0.17 for predicting no change", "a barrier's change between two nitrides or other such compounds on Si or Ge": "an error in a change of 0.36 eV, against a bar of 0.40 and 0.26 for predicting no change"}}, "notes": ["every interface is clean and at 0 K; the search lets the outer 3 to 4 Å of each crystal mix, which for a reactive metal can take up most or all of the contact, as that may be only 11 Å thick", "the search is short and can miss the lowest arrangement, and the barriers have no image lowering or band bending", "the k-mesh is shifted to leave out the zone's centre, so states at a band's very edge aren't sampled; a negative barrier means that the Fermi level lies in the band, and its size is rough", "VASP supplied the band edges' small steps from the k-mesh to the true extrema, and the spin–orbit shift"], "caution": "Some of these results are doubtful; see the notes after them.", "electron_barrier_eV": 0.7, "hole_barrier_eV": 1.59, "hse06_band_gap_eV": 2.29, "interface_energy_J_per_m2": -0.06, "interface_energy_with_no_reservoir_J_per_m2": 0.94, "values_are": "means over the cells", "cells_without_a_result": 0, "barrier_standard_error_eV": 0.48, "barrier_standard_error_is": "from these cells' scatter", "chemical_potentials_against_the_elements_eV": {"Zn": -0.85, "Se": -0.85, "Nb": 0.0}, "cells": [{"contact_face": "(100)", "contact_strains_percent": [5.1, -0.9], "area_angstrom2": 68.1, "formula": "Nb48Se42Zn34", "electron_barrier_eV": 0.22, "hole_barrier_eV": 2.07, "interface_energy_J_per_m2": -0.2, "rough_electron_barriers_at_the_semiconductors_upper_and_lower_faces_from_the_field_in_its_middle_eV": [0.13, 0.31], "k_mesh": [4, 4, 1], "largest_force_eV_per_angstrom": 0.105, "relaxation_settled": true, "thickest_mixed_layer_angstrom": 0.0, "contact_atoms": 48, "contact_atoms_over_3.6_angstrom_from_the_semiconductors": 26, "structure_from_the_learned_potential": {"lattice_angstrom": [[4.007, 5.667, 0.0], [-8.015, 5.667, 0.0], [-2.386, 2.445, 40.114]], "species": ["Nb", "Nb", "Nb", "Nb", "Nb", "Nb", "Nb", "Nb", "Nb", "Nb", "Nb", "Nb", "Nb", "Nb", "Nb", "Nb", "Nb", "Nb", "Se", "Se", "Se", "Se", "Se", "Se", "Se", "Se", "Zn", "Zn", "Zn", "Zn", "Zn", "Zn", "Se", "Se", "Se", "Se", "Se", "Se", "Zn", "Zn", "Zn", "Se", "Se", "Se", "Zn", "Zn", "Zn", "Se", "Se", "Se", "Zn", "Zn", "Zn", "Se", "Se", "Se", "Zn", "Zn", "Zn", "Se", "Se", "Se", "Zn", "Zn", "Zn", "Se", "Se", "Se", "Zn", "Zn", "Zn", "Se", "Se", "Se", "Zn", "Zn", "Zn", "Se", "Se", "Se", "Zn", "Zn", "Zn", "Zn", "Zn", "Zn", "Se", "Se", "Se", "Zn", "Se", "Se", "Se", "Se", "Nb", "Nb", "Nb", "Nb", "Nb", "Nb", "Nb", "Nb", "Nb", "Nb", "Nb", "Nb", "Nb", "Nb", "Nb", "Nb", "Nb", "Nb", "Nb", "Nb", "Nb", "Nb", "Nb", "Nb", "Nb", "Nb", "Nb", "Nb", "Nb", "Nb"], "cartesian_positions_angstrom": [[1.152, 6.229, -17.923], [-0.843, 3.41, -17.924], [-3.524, 5.303, -17.927], [-1.53, 8.125, -17.926], [-6.195, 7.182, -17.856], [-4.187, 10.021, -17.847], [-3.181, 2.943, -16.401], [1.504, 3.885, -16.301], [-3.851, 7.671, -16.303], [-1.174, 5.779, -16.308], [-0.51, 1.062, -16.253], [-5.845, 4.831, -16.248], [-0.845, 3.417, -14.756], [1.182, 6.277, -14.755], [-3.516, 5.297, -14.762], [-1.49, 8.162, -14.749], [-6.163, 7.223, -14.559], [-4.18, 10.024, -14.558], [-3.173, 2.952, -13.589], [1.405, 3.972, -13.466], [-3.742, 7.606, -13.475], [-0.502, 1.072, -13.44], [-5.832, 4.838, -13.42], [-6.012, 7.177, -10.175], [-1.991, 7.188, -10.155], [1.996, 7.17, -10.137], [-4.003, 6.055, -9.567], [0.001, 0.379, -9.553], [-0.005, 6.041, -9.532], [-6.005, 8.457, -8.075], [-1.996, 8.466, -8.064], [-2.007, 2.799, -8.06], [-4.006, 4.234, -8.013], [-4.005, 9.889, -8.008], [0.001, 4.214, -8.0], [-2.004, 7.084, -6.011], [-6.011, 7.084, -6.011], [-2.004, 1.417, -6.011], [-4.007, 5.667, -6.011], [-8.014, 5.667, -6.011], [0.0, 5.667, -6.011], [-4.007, 4.25, -4.007], [-4.007, 9.918, -4.007], [0.0, 4.25, -4.007], [-2.004, 8.501, -4.007], [-6.011, 8.501, -4.007], [-2.004, 2.834, -4.007], [-2.004, 7.084, -2.004], [-6.011, 7.084, -2.004], [-2.004, 1.417, -2.004], [-4.007, 5.667, -2.004], [-8.014, 5.667, -2.004], [0.0, 5.667, -2.004], [-4.007, 4.25, 0.0], [-4.007, 9.918, 0.0], [0.0, 4.25, 0.0], [-2.004, 8.501, 0.0], [-6.011, 8.501, 0.0], [-2.004, 2.834, 0.0], [-2.004, 7.084, 2.004], [-6.011, 7.084, 2.004], [-2.004, 1.417, 2.004], [-4.007, 5.667, 2.004], [-8.014, 5.667, 2.004], [0.0, 5.667, 2.004], [-4.007, 4.25, 4.007], [-4.007, 9.918, 4.007], [0.0, 4.25, 4.007], [-2.004, 8.501, 4.007], [-6.011, 8.501, 4.007], [-2.004, 2.834, 4.007], [-2.004, 7.084, 6.011], [-6.011, 7.084, 6.011], [-2.004, 1.417, 6.011], [-4.007, 5.667, 6.011], [-8.014, 5.667, 6.011], [0.0, 5.667, 6.011], [-4.003, 4.23, 8.012], [-0.001, 4.19, 8.003], [-4.013, 9.934, 8.065], [-2.013, 8.508, 7.975], [-5.995, 8.494, 8.028], [-2.01, 2.767, 8.062], [0.016, 6.0, 9.54], [-3.95, 5.95, 9.662], [-0.064, 0.234, 9.836], [-1.976, 7.197, 9.991], [1.969, 7.192, 10.182], [-6.006, 7.136, 10.17], [-5.984, 7.666, 12.715], [-3.385, 5.815, 12.852], [-4.065, 10.557, 12.798], [-0.545, 3.874, 12.891], [-1.174, 8.543, 12.904], [-5.683, 5.23, 14.035], [-3.576, 8.2, 14.031], [-2.917, 3.458, 14.104], [-1.003, 6.21, 14.12], [-0.39, 1.515, 14.113], [1.706, 4.436, 14.125], [-6.002, 7.698, 15.556], [-3.3, 5.786, 15.659], [1.384, 6.726, 15.662], [-1.298, 8.635, 15.689], [-3.972, 10.517, 15.689], [-0.63, 3.899, 15.741], [-5.636, 5.347, 17.249], [-3.645, 8.159, 17.255], [-0.282, 1.549, 17.284], [1.72, 4.375, 17.286], [-2.96, 3.441, 17.306], [-0.96, 6.274, 17.309], [1.401, 6.761, 18.976], [-3.948, 10.536, 18.93], [-1.275, 8.647, 18.94], [-0.607, 3.924, 18.977], [-5.95, 7.705, 18.914], [-3.278, 5.817, 18.937], [-0.909, 6.305, 20.564], [1.751, 4.422, 20.554], [-3.592, 8.194, 20.508], [-2.915, 3.468, 20.566], [-0.254, 1.588, 20.557], [-5.594, 5.364, 20.504]]}, "structure_relaxed_in_r2scan": {"lattice_angstrom": [[4.007, 5.667, 0.0], [-8.015, 5.667, 0.0], [-2.384, 2.45, 40.06]], "species": ["Nb", "Nb", "Nb", "Nb", "Nb", "Nb", "Nb", "Nb", "Nb", "Nb", "Nb", "Nb", "Nb", "Nb", "Nb", "Nb", "Nb", "Nb", "Se", "Se", "Se", "Se", "Se", "Se", "Se", "Se", "Zn", "Zn", "Zn", "Zn", "Zn", "Zn", "Se", "Se", "Se", "Se", "Se", "Se", "Zn", "Zn", "Zn", "Se", "Se", "Se", "Zn", "Zn", "Zn", "Se", "Se", "Se", "Zn", "Zn", "Zn", "Se", "Se", "Se", "Zn", "Zn", "Zn", "Se", "Se", "Se", "Zn", "Zn", "Zn", "Se", "Se", "Se", "Zn", "Zn", "Zn", "Se", "Se", "Se", "Zn", "Zn", "Zn", "Se", "Se", "Se", "Zn", "Zn", "Zn", "Zn", "Zn", "Zn", "Se", "Se", "Se", "Zn", "Se", "Se", "Se", "Se", "Nb", "Nb", "Nb", "Nb", "Nb", "Nb", "Nb", "Nb", "Nb", "Nb", "Nb", "Nb", "Nb", "Nb", "Nb", "Nb", "Nb", "Nb", "Nb", "Nb", "Nb", "Nb", "Nb", "Nb", "Nb", "Nb", "Nb", "Nb", "Nb", "Nb"], "cartesian_positions_angstrom": [[1.163, 6.231, -17.918], [-0.831, 3.404, -17.919], [-3.535, 5.31, -17.942], [-1.535, 8.134, -17.936], [-6.193, 7.191, -17.855], [-4.204, 10.02, -17.862], [-3.178, 2.948, -16.409], [1.495, 3.892, -16.294], [-3.849, 7.667, -16.314], [-1.179, 5.779, -16.339], [-0.516, 1.057, -16.268], [-5.851, 4.825, -16.279], [-0.834, 3.423, -14.774], [1.175, 6.268, -14.772], [-3.512, 5.311, -14.789], [-1.496, 8.156, -14.786], [-6.164, 7.225, -14.58], [-4.185, 10.026, -14.581], [-3.172, 2.957, -13.601], [1.4, 3.978, -13.456], [-3.739, 7.606, -13.486], [-0.502, 1.073, -13.45], [-5.835, 4.836, -13.445], [-6.013, 7.18, -10.165], [-1.995, 7.172, -10.165], [1.995, 7.175, -10.136], [-4.007, 6.046, -9.563], [0.0, 0.372, -9.559], [-0.002, 6.035, -9.535], [-6.009, 8.452, -8.091], [-2.002, 8.452, -8.093], [-2.012, 2.792, -8.078], [-4.012, 4.227, -7.997], [-4.006, 9.886, -7.996], [-0.001, 4.212, -7.986], [-2.004, 7.084, -6.011], [-6.011, 7.084, -6.011], [-2.004, 1.417, -6.011], [-4.007, 5.667, -6.011], [-8.014, 5.667, -6.011], [0.0, 5.667, -6.011], [-4.007, 4.25, -4.007], [-4.007, 9.918, -4.007], [0.0, 4.25, -4.007], [-2.004, 8.501, -4.007], [-6.011, 8.501, -4.007], [-2.004, 2.834, -4.007], [-2.004, 7.084, -2.004], [-6.011, 7.084, -2.004], [-2.004, 1.417, -2.004], [-4.007, 5.667, -2.004], [-8.014, 5.667, -2.004], [0.0, 5.667, -2.004], [-4.007, 4.25, 0.0], [-4.007, 9.918, 0.0], [0.0, 4.25, 0.0], [-2.004, 8.501, 0.0], [-6.011, 8.501, 0.0], [-2.004, 2.834, 0.0], [-2.004, 7.084, 2.004], [-6.011, 7.084, 2.004], [-2.004, 1.417, 2.004], [-4.007, 5.667, 2.004], [-8.014, 5.667, 2.004], [0.0, 5.667, 2.004], [-4.007, 4.25, 4.007], [-4.007, 9.918, 4.007], [0.0, 4.25, 4.007], [-2.004, 8.501, 4.007], [-6.011, 8.501, 4.007], [-2.004, 2.834, 4.007], [-2.004, 7.084, 6.011], [-6.011, 7.084, 6.011], [-2.004, 1.417, 6.011], [-4.007, 5.667, 6.011], [-8.014, 5.667, 6.011], [0.0, 5.667, 6.011], [-4.008, 4.228, 7.999], [-0.009, 4.183, 7.986], [-4.019, 9.932, 8.043], [-2.017, 8.506, 8.001], [-6.0, 8.476, 8.076], [-2.021, 2.753, 8.102], [0.002, 5.99, 9.546], [-3.982, 5.952, 9.67], [-0.067, 0.258, 9.81], [-1.996, 7.181, 9.987], [1.952, 7.177, 10.195], [-6.019, 7.144, 10.185], [-5.972, 7.673, 12.761], [-3.377, 5.819, 12.845], [-4.052, 10.566, 12.814], [-0.53, 3.859, 12.895], [-1.133, 8.529, 12.9], [-5.66, 5.223, 14.05], [-3.549, 8.189, 14.034], [-2.902, 3.458, 14.132], [-0.978, 6.208, 14.128], [-0.35, 1.514, 14.15], [1.719, 4.416, 14.152], [-5.982, 7.702, 15.59], [-3.301, 5.806, 15.662], [1.386, 6.744, 15.669], [-1.285, 8.627, 15.68], [-3.97, 10.519, 15.675], [-0.62, 3.9, 15.724], [-5.636, 5.343, 17.238], [-3.632, 8.176, 17.248], [-0.284, 1.554, 17.257], [1.717, 4.387, 17.252], [-2.954, 3.467, 17.284], [-0.969, 6.268, 17.28], [1.388, 6.777, 18.943], [-3.944, 10.551, 18.888], [-1.268, 8.664, 18.911], [-0.612, 3.934, 18.948], [-5.945, 7.697, 18.864], [-3.281, 5.826, 18.914], [-0.907, 6.318, 20.531], [1.744, 4.429, 20.499], [-3.583, 8.203, 20.447], [-2.906, 3.48, 20.533], [-0.265, 1.604, 20.497], [-5.588, 5.369, 20.454]]}}, {"contact_face": "(110)", "contact_strains_percent": [-0.9, -0.9], "area_angstrom2": 45.4, "formula": "Nb36Se30Zn22", "electron_barrier_eV": 1.17, "hole_barrier_eV": 1.12, "interface_energy_J_per_m2": 0.08, "k_mesh": [6, 4, 1], "largest_force_eV_per_angstrom": 0.087, "relaxation_settled": true, "thickest_mixed_layer_angstrom": 0.0, "contact_atoms": 36, "contact_atoms_over_3.6_angstrom_from_the_semiconductors": 24, "structure_from_the_learned_potential": {"lattice_angstrom": [[0.0, 5.667, 0.0], [-8.015, 0.0, 0.0], [1.319, 1.862, 42.689]], "species": ["Nb", "Nb", "Nb", "Nb", "Nb", "Nb", "Nb", "Nb", "Nb", "Nb", "Nb", "Nb", "Se", "Se", "Se", "Se", "Se", "Se", "Zn", "Zn", "Zn", "Zn", "Se", "Se", "Se", "Se", "Zn", "Zn", "Se", "Se", "Zn", "Zn", "Se", "Se", "Zn", "Zn", "Se", "Se", "Zn", "Zn", "Se", "Se", "Zn", "Zn", "Se", "Se", "Zn", "Zn", "Se", "Se", "Zn", "Zn", "Se", "Se", "Zn", "Zn", "Zn", "Zn", "Se", "Se", "Se", "Se", "Se", "Se", "Nb", "Nb", "Nb", "Nb", "Nb", "Nb", "Nb", "Nb", "Nb", "Nb", "Nb", "Nb", "Nb", "Nb", "Nb", "Nb", "Nb", "Nb", "Nb", "Nb", "Nb", "Nb", "Nb", "Nb"], "cartesian_positions_angstrom": [[-6.234, 1.89, -17.784], [-6.24, 4.713, -17.772], [-0.912, 3.771, -17.759], [-0.905, 0.944, -17.753], [-3.568, 2.834, -17.712], [-3.568, -0.002, -17.661], [-4.976, 0.998, -15.383], [-7.573, 5.644, -15.399], [-7.579, 2.81, -15.367], [-2.183, 4.684, -15.313], [-2.231, 1.858, -15.305], [-4.916, 3.819, -15.31], [-0.481, 1.321, -13.465], [-3.608, 0.096, -13.435], [-6.674, 4.257, -13.442], [-3.503, 2.936, -13.374], [-6.009, 1.51, -10.185], [-1.999, 1.508, -10.124], [-8.004, 0.378, -9.563], [-4.011, 0.382, -9.564], [-6.007, 2.785, -8.09], [-2.002, 2.805, -8.064], [0.009, 4.223, -8.005], [-4.013, 4.226, -8.007], [-6.011, 1.417, -6.011], [-2.004, 1.417, -6.011], [-4.007, 0.0, -6.011], [0.0, 0.0, -6.011], [-4.007, 4.25, -4.007], [0.0, 4.25, -4.007], [-2.004, 2.834, -4.007], [-6.011, 2.834, -4.007], [-2.004, 1.417, -2.004], [-6.011, 1.417, -2.004], [0.0, 0.0, -2.004], [-4.007, 0.0, -2.004], [0.0, 4.25, 0.0], [-4.007, 4.25, 0.0], [-6.011, 2.834, 0.0], [-2.004, 2.834, 0.0], [-6.011, 1.417, 2.004], [-2.004, 1.417, 2.004], [-4.007, 0.0, 2.004], [0.0, 0.0, 2.004], [-4.007, 4.25, 4.007], [0.0, 4.25, 4.007], [-2.004, 2.834, 4.007], [-6.011, 2.834, 4.007], [-2.004, 1.417, 6.011], [-6.011, 1.417, 6.011], [0.0, 0.0, 6.011], [-4.007, 0.0, 6.011], [-4.015, 4.224, 8.006], [-8.006, 4.224, 8.006], [-2.004, 2.805, 8.063], [-6.01, 2.783, 8.091], [-4.01, 0.381, 9.561], [-8.004, 0.379, 9.563], [-2.0, 1.511, 10.124], [-6.008, 1.509, 10.187], [-3.532, 2.912, 13.36], [-3.586, 0.076, 13.412], [-6.672, 4.285, 13.443], [-0.473, 1.35, 13.451], [-2.243, 1.845, 15.294], [-4.931, 3.801, 15.306], [-2.203, 4.666, 15.319], [-4.99, 0.978, 15.347], [-7.595, 2.817, 15.363], [-7.597, 5.648, 15.393], [-3.587, 5.647, 17.647], [-3.584, 2.813, 17.703], [-0.923, 0.929, 17.752], [-0.93, 3.754, 17.761], [-6.259, 4.698, 17.762], [-6.25, 1.873, 17.771], [-2.258, 4.695, 20.134], [-2.255, 1.861, 20.138], [-4.914, 0.921, 20.13], [-7.595, 5.639, 20.157], [-4.918, 3.754, 20.129], [-7.597, 2.805, 20.148], [-3.581, 5.639, 22.538], [-3.579, 2.805, 22.537], [-6.259, 1.858, 22.529], [-0.923, 0.912, 22.557], [-6.258, 4.691, 22.538], [-0.92, 3.745, 22.556]]}, "structure_relaxed_in_r2scan": {"lattice_angstrom": [[0.0, 5.667, 0.0], [-8.015, 0.0, 0.0], [1.286, 1.862, 42.72]], "species": ["Nb", "Nb", "Nb", "Nb", "Nb", "Nb", "Nb", "Nb", "Nb", "Nb", "Nb", "Nb", "Se", "Se", "Se", "Se", "Se", "Se", "Zn", "Zn", "Zn", "Zn", "Se", "Se", "Se", "Se", "Zn", "Zn", "Se", "Se", "Zn", "Zn", "Se", "Se", "Zn", "Zn", "Se", "Se", "Zn", "Zn", "Se", "Se", "Zn", "Zn", "Se", "Se", "Zn", "Zn", "Se", "Se", "Zn", "Zn", "Se", "Se", "Zn", "Zn", "Zn", "Zn", "Se", "Se", "Se", "Se", "Se", "Se", "Nb", "Nb", "Nb", "Nb", "Nb", "Nb", "Nb", "Nb", "Nb", "Nb", "Nb", "Nb", "Nb", "Nb", "Nb", "Nb", "Nb", "Nb", "Nb", "Nb", "Nb", "Nb", "Nb", "Nb"], "cartesian_positions_angstrom": [[-6.2, 1.903, -17.843], [-6.209, 4.743, -17.824], [-0.867, 3.786, -17.847], [-0.859, 0.949, -17.835], [-3.539, 2.843, -17.786], [-3.534, 0.006, -17.782], [-4.958, 1.022, -15.471], [-7.544, 5.683, -15.437], [-7.551, 2.849, -15.401], [-2.132, 4.672, -15.486], [-2.181, 1.855, -15.422], [-4.919, 3.836, -15.423], [-0.456, 1.396, -13.484], [-3.544, -0.028, -13.604], [-6.663, 4.303, -13.464], [-3.587, 2.799, -13.497], [-6.016, 1.509, -10.182], [-2.018, 1.507, -10.133], [-8.016, 0.375, -9.564], [-4.025, 0.379, -9.539], [-6.019, 2.781, -8.097], [-2.009, 2.798, -8.074], [-0.001, 4.222, -8.001], [-4.019, 4.218, -7.994], [-6.011, 1.417, -6.011], [-2.004, 1.417, -6.011], [-4.007, 0.0, -6.011], [0.0, 0.0, -6.011], [-4.007, 4.25, -4.007], [0.0, 4.25, -4.007], [-2.004, 2.834, -4.007], [-6.011, 2.834, -4.007], [-2.004, 1.417, -2.004], [-6.011, 1.417, -2.004], [0.0, 0.0, -2.004], [-4.007, 0.0, -2.004], [0.0, 4.25, 0.0], [-4.007, 4.25, 0.0], [-6.011, 2.834, 0.0], [-2.004, 2.834, 0.0], [-6.011, 1.417, 2.004], [-2.004, 1.417, 2.004], [-4.007, 0.0, 2.004], [0.0, 0.0, 2.004], [-4.007, 4.25, 4.007], [0.0, 4.25, 4.007], [-2.004, 2.834, 4.007], [-6.011, 2.834, 4.007], [-2.004, 1.417, 6.011], [-6.011, 1.417, 6.011], [0.0, 0.0, 6.011], [-4.007, 0.0, 6.011], [-4.02, 4.217, 7.994], [-8.016, 4.223, 8.001], [-2.01, 2.799, 8.072], [-6.02, 2.781, 8.096], [-4.027, 0.379, 9.537], [-8.018, 0.376, 9.563], [-2.02, 1.509, 10.131], [-6.018, 1.509, 10.181], [-3.597, 2.798, 13.484], [-3.53, -0.026, 13.59], [-6.651, 4.294, 13.456], [-0.444, 1.388, 13.463], [-2.195, 1.832, 15.408], [-4.933, 3.815, 15.409], [-2.146, 4.645, 15.479], [-4.97, 0.999, 15.448], [-7.573, 2.837, 15.387], [-7.573, 5.664, 15.421], [-3.567, 5.653, 17.768], [-3.565, 2.816, 17.773], [-0.89, 0.921, 17.816], [-0.9, 3.76, 17.838], [-6.24, 4.716, 17.814], [-6.231, 1.878, 17.824], [-2.237, 4.699, 20.161], [-2.239, 1.868, 20.17], [-4.899, 0.935, 20.146], [-7.575, 5.652, 20.164], [-4.9, 3.763, 20.158], [-7.576, 2.814, 20.143], [-3.57, 5.647, 22.541], [-3.572, 2.816, 22.552], [-6.247, 1.868, 22.541], [-0.908, 0.916, 22.559], [-6.246, 4.706, 22.561], [-0.908, 3.754, 22.55]]}}], "notes_on_the_results": {"notes": ["in cells 1 and 2 the two interfaces together are rich in the semiconductor's anions, as the search could choose among a face's endings and add atoms; a real contact with fewer to draw on could have another barrier", "at electron barriers under 0.22 eV the Fermi level is inside r²SCAN's own conduction band, whose electrons may hold the barrier up", "a negative interface energy may mean that the two crystals gain by reacting, or may come from where a free chemical potential was put in its range. The barrier is that of the arrangements found, and another search could give a different one", "the search could add or remove atoms at the chemical potentials given, as if from a reservoir, and the interface energy includes what that gained; had the two crystals been their only source, with pure elements left over, the same cells would give 0.94 J/m², or less if those elements reacted in turn", "the calculated gap is 0.2 to 0.4 eV narrower than the measured one"]}, "run_times": ["structure search with the learned potential PET-MAD, 4 runs (88 to 138 atoms): 327 to 458 s each on 16 vCPUs (AMD EPYC, Intel Xeon).", "r²SCAN relaxation in our DFT code, 2 runs (88 to 124 atoms): 221 to 514 s each on 16 vCPUs (Intel Xeon).", "r²SCAN single point in our DFT code (124 atoms): 1,791 s on 16 vCPUs (Intel Xeon).", "r²SCAN single point in our DFT code (88 atoms): 309 s on 16 vCPUs (AMD EPYC)."]}